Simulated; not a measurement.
{"formula": "RbLiGeF6", "space_group": "P312", "property": "spin–orbit splittings at the band edges", "method": {"name": "r²SCAN with spin–orbit coupling", "program": "dft", "known_error": "In our tests on 11 semiconductors with no atom heavier than tellurium, r²SCAN's split-off energies were typically 5% under the measured ones (in Carrier and Wei, arXiv:cond-mat/0403409), while its gaps are usually too narrow, and its spin splittings have had only one test against measurement (Sakano et al., arXiv:1205.3005)."}, "notes": ["The bands, and so the gap, were made self-consistent with spin–orbit coupling, with no atom moved.", "Coordinates of k are in the reciprocal axes of the conventional cell.", "The remaining notes are on the crystal's structure and ground state.", "The gap of a halide in r²SCAN is typically 25 to 35% too narrow, by our tests."], "structure": {"cell": {"a": 5.131, "c": 6.08}, "sites": [["Rb", "1a", 0, 0, 0], ["Li", "1d", "1/3", "2/3", 0.5], ["Ge", "1f", "2/3", "1/3", 0.5], ["F", "6l", 0.3921, 0.0325, 0.6701]], "relaxed_in": "r²SCAN", "starting_structure": "a calculated one from the Alexandria database"}, "values": {"r²SCAN_gap_without_the_coupling_eV": 7.28, "r²SCAN_gap_with_the_coupling_eV": 7.28, "valence_top_at": "near k = (0.33, 0.33, 0.42)", "conduction_bottom_at": "Γ", "valence_spin_splitting_meV": 3, "conduction_spin_splitting_meV": 0, "conduction_spin_splitting_coefficient_α_eV_Å": "under 0.05"}, "ground_state": {"method": "r²SCAN", "program": "dft", "energy_above_hull_meV_per_atom": 14, "magnetic_order": "none"}, "notes_on_the_results": {"notes": ["Without the coupling, neither edge is a threefold level that lies clear of the other bands, so no split-off energy is given.", "Spins at the valence edge: the band's two branches lie 3.4 meV apart. The edge is a valley away from the k-points at which time reversal makes them meet, so it has no linear coefficient.", "Spins at the conduction edge: the band's two branches lie within 1 meV of each other. Near Γ they have no splitting that is linear in k, or one with a coefficient under 0.05 eV Å."]}, "run_times": {"this_property": ["r²SCAN+SOC single point with band energies (9 atoms, 81 k-points, with a search for the band edges over many further k-points): 17 s on 16 vCPUs (Intel Xeon)."]}}